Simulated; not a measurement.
{"formula": "C24H24B2O6", "space_group": "P-1", "property": "effective masses", "method": {"name": "r²SCAN+rVV10 without spin–orbit coupling or phonons, as the bare bands' conductivity masses, averaged over each edge's carriers at 300 K", "program": "The DFT code and BoltzTraP2 26.3.1"}, "notes": ["A carrier's mass is the harmonic mean over directions.", "The distance to the next band is the least at one k-point, among the states within 0.1 eV of the edge.", "Values are capped at 50 mₑ. A heavier mass is only rough, and the interpolation's noise can make it far too light.", "Coordinates of k are in the reciprocal axes of the conventional cell.", "The remaining notes are on the crystal's structure and ground state.", "In a crystal of molecules, the gap in r²SCAN+rVV10 was typically 35 to 45% narrower than by G₀W₀ in our tests."], "structure": {"cell": {"a": 5.811, "b": 6.019, "c": 15.267, "alpha": 81.56, "beta": 88.64, "gamma": 69.23}, "sites": [["C", "2i", 0.0053, 0.4147, 0.2927], ["C", "2i", 0.0185, 0.0797, 0.1797], ["C", "2i", 0.1194, 0.3005, 0.9639], ["C", "2i", 0.1192, 0.0881, 0.5835], ["C", "2i", 0.1335, 0.5804, 0.0503], ["C", "2i", 0.2007, 0.7358, 0.8062], ["C", "2i", 0.2043, 0.2508, 0.6302], ["C", "2i", 0.2099, 0.5683, 0.7514], ["C", "2i", 0.229, 0.2377, 0.2765], ["C", "2i", 0.2345, 0.075, 0.2207], ["C", "2i", 0.2649, 0.3751, 0.0146], ["C", "2i", 0.375, 0.3469, 0.573], ["H", "2i", -0.0108, 0.0263, 0.6231], ["H", "2i", 0.0321, 0.1835, 0.5195], ["H", "2i", 0.277, 0.9316, 0.5714], ["H", "2i", 0.2886, 0.4264, 0.5075], ["H", "2i", 0.293, 0.1544, 0.6941], ["H", "2i", 0.3709, 0.7216, 0.8382], ["H", "2i", 0.385, 0.4308, 0.7426], ["H", "2i", 0.3953, 0.2334, 0.3086], ["H", "2i", 0.4095, 0.9423, 0.2071], ["H", "2i", 0.4234, 0.4809, 0.6014], ["H", "2i", 0.4607, 0.2792, 0.0251], ["H", "2i", 0.454, 0.801, 0.4349], ["B", "2i", 0.0179, 0.8935, 0.1217], ["O", "2i", 0.0179, 0.5574, 0.3516], ["O", "2i", 0.1943, 0.104, 0.9201], ["O", "2i", 0.2218, 0.6993, 0.1039]], "relaxed_in": "r²SCAN+rVV10", "starting_structure": "a measured one from the Crystallography Open Database"}, "values": {"electron_mass_mₑ": 5.0, "electron_masses_by_direction_mₑ": {"at 12° from b": 2.1, "at 12° from the normal to the bc plane": 8.8, "normal to the ab plane": "over 50"}, "electron_density_of_states_mass_mₑ": 7.2, "effective_density_of_conduction_states_at_300_K_per_cm3": 4.8e+20, "conduction_bottom_at": "zone-boundary point k = (0.5, 0, 0)", "distance_to_the_next_conduction_band_eV": 0.03, "hole_mass_mₑ": 5.4, "hole_masses_by_direction_mₑ": {"along b": 1.8, "at 2° from the normal to the bc plane": "over 50", "normal to the ab plane": "over 50"}, "hole_density_of_states_mass_mₑ": 7.5, "effective_density_of_valence_states_at_300_K_per_cm3": 5.2e+20, "valence_top_at": "zone-boundary point k = (0.5, 0, −0.5)", "distance_to_the_next_valence_band_eV": 0.64}, "ground_state": {"method": "r²SCAN+rVV10", "program": "dft", "energy_above_hull_meV_per_atom": 208, "magnetic_order": "none"}, "notes_on_the_results": {"notes": ["The conduction band comes within 0.02 eV of its bottom at the zone-boundary point k = (0.5, 0, −0.5) too.", "Electrons, whose edge lies at the zone-boundary point k = (0.5, 0, 0): 2.08 mₑ at 12° from b, 8.84 at 12° from the normal to the bc plane and 170 normal to the ab plane, with a harmonic mean of 5.01. Their band comes within 0.02 eV of that edge at the zone-boundary point k = (0.5, 0, −0.5), where the gap counts as direct. Their density-of-states mass, with all bands and valleys, is 7.18 mₑ. At the edge's own wavevector, the next band lies 0.30 eV higher. Among the states within 0.1 eV of the edge, that vertical distance falls to about 0.03 eV.", "Holes, whose edge lies at the zone-boundary point k = (0.5, 0, −0.5): 1.81 mₑ along b, 170 at 2° from the normal to the bc plane and 8000 normal to the ab plane, with a harmonic mean of 5.36. Their density-of-states mass, with all bands and valleys, is 7.55 mₑ. At the edge's own wavevector, the next band lies 0.69 eV lower. Among the states within 0.1 eV of the edge, that vertical distance falls to about 0.64 eV.", "The remaining notes are on the crystal's structure and ground state.", "Its volume ends 5% smaller than in the measured structure from which it began. The calculation leaves out thermal and zero-point expansion."], "on_the_method": {"known_error": "We have no test on crystals of molecules or on bands as narrow as its electrons' and holes', whose masses depend strongly on the functional, and whose real carriers often hop as small polarons."}}, "run_times": {"this_property": ["r²SCAN+rVV10 single point with band energies, 5 runs (56 atoms, 24 k-points): from 14 s (bands at 58 k-points) to 69 s (bands at 295 k-points) on 16 vCPUs, summing to 3.4 min.", "BoltzTraP2, band interpolation and Boltzmann transport (56 atoms, 4 bands, 433 irreducible k-points): 4 s on 4 vCPUs (Intel Xeon).", "Together these used 54 vCPU-minutes."]}}